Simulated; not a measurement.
{"formula": "Cm3SbO7", "space_group": "Cmcm", "property": "relaxed structure and formation energy", "method": {"name": "r²SCAN", "program": "dft", "known_error": "On compounds of Pa to Cm in our tests, with or without rVV10, it missed over 50 measured formation enthalpies by 0.07 to 0.08 eV per atom and 147 volumes by 2.2% on average."}, "notes": ["DFT took every step of the relaxation. No distortion of lower symmetry was looked for, except any that an order of spins or orbitals brings, so the crystal may be unstable against one.", "The values with spin–orbit coupling rest on a further run, with no atom moved and the spins started along c. All the others leave it out. With Pa to Cm we haven't tested the coupling's effect on the formation energy against measurement, and it can differ much between functionals and between programs.", "The hull is built from a list of measured and predicted phases of these elements, in the same method. Most of those were relaxed by a learned potential and then loosely by DFT, which in a few left the potential's cell as it was.", "In our tests the cohesive energies of Th to Cm missed by up to 1 eV per atom.", "The density takes Cm's mass number as 247.", "A label such as Cm1 counts that element's sites, in the structure's order.", "Nearly all the compounds of Cm from which the hull is built are copies of like elements' compounds, so a missing competing phase is likelier than usual.", "Curium has no stable isotope, so this crystal is radioactive.", "The gap in r²SCAN is typically 20 to 30% too narrow, by our tests.", "With spin–orbit coupling a gap in r²SCAN is usually too narrow, so it needn't be nearer the real one than the gap without.", "r²SCAN can choose the wrong magnetic order, or give one to a crystal that really has none."], "structure": {"cell": {"a": 7.61, "b": 10.816, "c": 7.656}, "sites": [["Cm", "4a", 0, 0, 0], ["Cm", "8g", 0.234, 0.2665, 0.25], ["Sb", "4b", 0, 0.5, 0], ["O", "4c", 0, 0.135, 0.25], ["O", "4c", 0, 0.4376, 0.25], ["O", "4c", 0, 0.8701, 0.25], ["O", "16h", 0.1914, 0.3778, 0.5298]], "relaxed_in": "r²SCAN", "before_relaxation": {"source": "a guess, made by putting other elements into another crystal's structure, with its cell estimated from like compounds, by learned potentials and a fit to DFT's volumes", "space_group": "C222_1", "cell": {"a": 7.599, "b": 10.784, "c": 7.65}, "sites": [["Cm", "4a", 0.0057, 0, 0], ["Cm", "8c", 0.2342, 0.2664, 0.7492], ["Sb", "4a", 0.5015, 0, 0], ["O", "4b", 0, 0.1294, 0.25], ["O", "4b", 0, 0.5655, 0.25], ["O", "4b", 0, 0.864, 0.25], ["O", "8c", 0.1934, 0.3771, 0.4709], ["O", "8c", 0.1941, 0.376, 0.0273]]}}, "values": {"formation_energy_eV_per_atom": -3.004, "energy_above_hull_meV_per_atom": 0, "cohesive_energy_eV_per_atom": 6.07, "band_gap_eV": 2.28, "gap_is_direct": false, "least_direct_gap_eV": 2.34, "density_g_per_cm3": 10.28, "volume_Å3_per_atom": 14.32, "magnetic_order": "antiferromagnetic", "kind_of_order_is_decided_in_this_method": true, "net_moment_μB_per_formula_unit": 0.0, "formation_energy_with_spin_orbit_eV_per_atom": -2.98, "band_gap_with_spin_orbit_eV": 1.83, "dimensions_of_bonding": 3, "is_polar": false, "nearest_neighbours_Å": {"Sb–O": 1.98, "Cm–O": 2.28}, "neighbours": {"Cm1": "8 O (2 at 2.37, 2 at 2.41 and 4 at 2.70 Å) [distorted CmO₈ cube]", "Cm2": "7 O at 2.28 to 2.57 Å", "Sb": "6 O (4 at 1.98 and 2 at 2.03 Å) [SbO₆ octahedron, angles 83 to 97°]", "O1 and O3": "4 Cm at 2.28 to 2.41 Å", "O2": "2 Sb at 2.03 Å (141° apart) and 2 Cm at 2.57 Å", "O4": "1 Sb at 1.98 Å and 3 Cm (1 at 2.37, 1 at 2.48 and 1 at 2.70 Å)"}, "shortest_distances_of_other_pairs_Å": {"Cm–Cm": 3.56, "Cm–Sb": 3.63, "Sb–Sb": 3.83}, "lowest_mixture_of_other_formulas": [{"formula": "Cm6SbO12", "space_group": "R-3", "share_of_atoms": 0.72, "formation_energy_eV_per_atom": -3.163, "structure_is_by_analogy": true}, {"formula": "CmSbO4", "space_group": "P2_1/c", "share_of_atoms": 0.204, "formation_energy_eV_per_atom": -2.48, "structure_is_by_analogy": true}, {"formula": "Cm3Sb5O12", "space_group": "I-43m", "share_of_atoms": 0.076, "formation_energy_eV_per_atom": -2.282, "structure_is_by_analogy": true}], "energy_above_that_mixture_meV_per_atom": -47}, "notes_on_the_results": {"notes": ["The crystal's relaxation began in space group C222_1 with 22 atoms in the primitive cell, and ended within 0.03 Å of the higher symmetry of space group Cmcm.", "Through its 8 O, Cm1 shares edges with 10 Cm and 2 Sb. Through its 7 O, Cm2 shares edges with 7 Cm and 2 Sb, and corners with 1 Cm and 2 Sb. Through its 6 O, Sb shares edges with 6 Cm, and corners with 4 Cm and 2 Sb (Sb–O–Sb 141°).", "The formation energy is relative to antiferromagnetic distorted double hcp Cm, rhombohedral Sb and O₂ molecules.", "Another structure of this formula, one built by analogy with a form of Gd₃SbO₇, in space group P-1, lies 5 meV per atom above the crystal, which counts as a tie, and has nearly the same volume.", "The band gap is indirect, from the zone-boundary point k = (0, 1, 0.5) to Γ. The least direct gap lies at Γ. Here k is in the reciprocal axes of the conventional cell."]}, "run_times": {"relaxation_and_ground_state": ["r²SCAN single point, 9 runs (22 atoms, spin-polarised): from 2.0 min (3×3×3 k-mesh, light settings) to 2.8 min (36 k-points, light settings) on 4 vCPUs (Intel Xeon), summing to 22 min.", "r²SCAN single point, 12 runs (spin-polarised): from 40 s (22 atoms, 3×3×3 k-mesh, light settings) to 2.7 min (22 atoms, 128 k-points) on 16 vCPUs (Intel Xeon), summing to 19 min.", "r²SCAN relaxation, 6 runs (spin-polarised): from 1.8 min (22 atoms, 36 k-points, 13 steps) to 12 min (44 atoms, 3×3×3 k-mesh, 10 steps) on 16 vCPUs, summing to 31 min.", "r²SCAN single point with band energies, 3 runs (22 atoms, spin-polarised): from 54 s (3×3×3 k-mesh, bands at 12 k-points) to 3.7 min (128 k-points, bands at 74 k-points) on 16 vCPUs (Intel Xeon), summing to 8.0 min.", "r²SCAN+SOC single point with band energies, 2 runs (22 atoms, 3×3×3 k-mesh): 4.7 min (bands at 12 k-points) and 14 min (with a search for the band edges over many further k-points) on 16 vCPUs.", "Together these used 22 vCPU-hours."]}}